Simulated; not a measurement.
{"formula": "Ba2ZrW2N6", "space_group": "R-3m", "property": "Bader charges", "method": {"name": "r²SCAN, with Bader's analysis of the density", "program": "our DFT code", "known_error": "In our tests on over 100 crystals, our DFT code's and VASP's mean charges of an element differed by 0.01 e in the median, and by about 0.3 e at most, in perchlorates, where our DFT code's match a calculation with all the electrons."}, "notes": ["A Bader charge is not an oxidation state: in a salt it's usually smaller, and in an alloy it also counts how the atoms share the space.", "Our own script averages the atoms' charges, and gives any maximum of the density on a bond between two like atoms of a non-metal or metalloid to those atoms.", "The values leave out spin–orbit coupling.", "The remaining notes are on the crystal's structure and ground state.", "The gap in r²SCAN is typically 20 to 30% too narrow, by our tests."], "structure": {"cell": {"a": 6.132, "c": 18.207}, "sites": [["Ba", "6c", 0, 0, 0.2268], ["Zr", "3a", 0, 0, 0], ["W", "6c", 0, 0, 0.4266], ["N", "18h", 0.1653, 0.8347, 0.0726]], "relaxed_in": "r²SCAN", "starting_structure": "a calculated one from the Alexandria database"}, "values": {"mean_charges_e": {"Ba": 1.53, "Zr": 2.54, "W": 1.82, "N": -1.54}, "mean_basin_volumes_Å3": {"Ba": 26.2, "Zr": 10.7, "W": 15.1, "N": 17.4}}, "ground_state": {"method": "r²SCAN", "program": "our DFT code", "energy_above_hull_meV_per_atom": 39, "magnetic_order": "none"}, "run_times": {"this_property": ["Our DFT code, r²SCAN single point with Bader charges (11 atoms, 200 k-points): 16 s on 4 vCPUs (AMD EPYC)."]}}